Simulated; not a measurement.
{"formula": "Ba5Mg2In", "space_group": "Pbam", "property": "magnetic ground state among collinear orders", "method": {"name": "r²SCAN", "program": "dft", "known_error": "On metals with no moment on V to Ni or in an f shell in our tests, it told rightly whether a magnet has a net moment or is an antiferromagnet in 4 of 7, gave moments to 7 of 18 that have no magnetic order, and made weak magnets' moments several times too large. Its competing phases and elements may have used any of our builds. Put on one zero, their energies agreed within 0.13 meV per atom in nine of ten, but about one magnetic run in fifty ended in another state."}, "notes": ["The moments are spins alone, and a site's is that within a sphere whose radius is about 0.4 of its atom's shortest bond.", "A label such as Ba1 counts that element's sites, in the structure's order."], "caution": "Some of these results are doubtful; see the notes after them.", "values": {"magnetic_order": "antiferromagnetic", "kind_of_order_is_decided_in_this_method": true, "net_moment_μB_per_formula_unit": 0.0, "site_moments_μB": {"Ba1": [0.15, -0.15], "Ba3": [0.06, -0.06], "In": [0.11, -0.11]}, "list_of_orders": [{"order": "the ground state's order", "energy_meV_per_magnetic_atom": -13.7}, {"order": "parallel spins", "energy_meV_per_magnetic_atom": 0}, {"order": "no moments", "energy_meV_per_magnetic_atom": 25}]}, "structure": {"cell": {"a": 7.885, "b": 15.037, "c": 6.218}, "sites": [["Ba", "2a", 0, 0, 0], ["Ba", "4g", 0.1508, 0.2815, 0], ["Ba", "4h", 0.1497, 0.6021, 0.5], ["Mg", "4h", 0.1208, 0.8664, 0.5], ["In", "2c", 0, 0.5, 0]], "relaxed_in": "r²SCAN", "starting_structure": "a calculated one from the Alexandria database"}, "ground_state": {"method": "r²SCAN", "program": "dft", "energy_above_hull_meV_per_atom": 50}, "notes_on_the_results": {"notes": ["By their coarse meshes of k-points, the list's energies can be several meV off.", "Spins are parallel out to 7.36 Å, and opposed in all of the Ba1–In pairs at 7.52 Å and in none of the Ba1–Ba1 pairs at 7.89 Å. The spins form alternating (010) layers, 7.5 Å apart. Only some starts reach its moments, and DFT often gives such a metal moments that the real one lacks, so this one's may not be real.", "This is the lowest state found from seven collinear starts. The list's distances and energies, per magnetic atom, are from rougher runs with fewer k-points, on the structure relaxed from parallel spins. With the two compared states relaxed and with the full k-points, this state lies 14.7 meV per magnetic atom below parallel spins. The atoms that count as magnetic here are 1/5 of the Ba and all of the In."]}}